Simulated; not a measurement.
{"formula": "CoAl", "space_group": "Pm-3m", "property": "the elastic constants, and the bulk, shear and Young's moduli", "method": {"name": "small strains, starting from the crystal as relaxed in r²SCAN+D4", "program": "our DFT code", "run_in": "r²SCAN+D4", "as_run": ["Our DFT code strained the relaxed crystal, in r²SCAN+D4."], "in_general": "The cell is strained slightly along each independent direction, its atoms are relaxed, and the elastic constants are read from the stresses, in the ground state's own method and magnetic order. The moduli are Hill's means for a dense polycrystal at 0 K. They say how a perfect crystal gives at first, and nothing of when it yields or breaks. Our DFT code, VASP or ABINIT gives the forces and stresses, and our own scripts fit the constants to them. Outside our DFT code they also relax the atoms, and they correct VASP's stress for its cutoff."}, "notes": ["Our DFT code strained the relaxed crystal, in r²SCAN+D4."], "structure": {"cell": {"a": 2.824}, "sites": [["Co", "1a", 0, 0, 0], ["Al", "1b", 0.5, 0.5, 0.5]], "relaxed_in": "r²SCAN+D4", "starting_structure": "a calculated one from the Open Quantum Materials Database"}, "values": {"bulk_modulus_in_GPa": 183, "shear_modulus_in_GPa": 141, "Young's_modulus_in_GPa": 336}, "notes_on_the_results": {"notes": ["Elastic constants in GPa (atoms relaxed under strains of about 2%, averaged over magnetic domains): C₁₁ = 333, C₁₂ = 108, C₄₄ = 164.", "A polycrystal, by Hill's mean: bulk modulus 183 GPa, shear modulus 141 GPa, Young's modulus 336 GPa, Poisson's ratio 0.19.", "A scan of these strained cells with the program dftd4 found no sharp step in D4."]}, "run_times": {"this_calculation": ["Our DFT code, r²SCAN+D4 relaxation in a fixed cell for the elastic constants, 5 runs (4 atoms, 9,386 k-points, spin-polarised, 1 step): 18 to 59 s each on 16 vCPUs, summing to 3.0 min.", "dftd4, D4 dispersion coefficients under strain (4 atoms): 1 s on 4 vCPUs (AMD EPYC).", "Together these used 47 vCPU-minutes."]}}